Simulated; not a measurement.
{"formula": "BaSnTeO6", "space_group": "P-31c", "property": "Seebeck coefficient against doping and temperature", "of": {"carriers": "electrons"}, "method": {"name": "Boltzmann equation at a constant relaxation time, on HSE06's bands with spin–orbit coupling, as our own script fitted them to its levels and r²SCAN's", "program": "The DFT code and BoltzTraP2 26.3.1", "known_error": "In our only tests with gaps over 1 eV in r²SCAN, on three oxides and TiCoSb, whose gaps reach 2.2 eV, it fell short of all 14 measured coefficients, typically by a third. Our checks add no k-points between the lines that a note describes, so a value can occasionally be off by several times what they show, above all where many bands cross near an edge, as in a supercell."}, "notes": ["Each mass is that of one parabolic band with as many electrons and the same conductivity or Seebeck coefficient.", "The values without an axis are for grains of all orientations side by side.", "While one sign of carrier conducts, the coefficient depends on how the relaxation time changes with energy, and not on its length. The second set of values has scattering in proportion to the density of states, which in doped crystals missed measurements by more, nearly always falling short, and sometimes had the wrong sign.", "The highest power factor is sought among the dopings of 10¹⁷ to 10²¹ per cm³ that give the coefficient the carriers' own sign, and leave the Fermi level within 0.5 eV of the gap.", "Doping only moves the Fermi level in the static crystal's bands, which is crude at 10²¹ per cm³. Phonon drag and polarons are left out, and whether the crystal can be so doped or so heated isn't calculated.", "The remaining notes are on the crystal's structure and ground state.", "The gap in r²SCAN is typically 20 to 30% too narrow, by our tests."], "values": {"net_doping_per_cm3": [1e+18, 1e+19, 1e+20, 1e+21], "seebeck_coefficient_microvolt_per_K": {"300 K": [-391, -202, -64, null], "600 K": [-482, -287, -117, null], "900 K": [-537, -340, -158, null]}, "seebeck_coefficient_with_scattering_by_density_of_states_microvolt_per_K": {"300 K": [-345, -160, -38, null], "600 K": [-432, -239, -78, null], "900 K": [-484, -288, -111, null]}, "seebeck_coefficient_by_axis_microvolt_per_K": {"a": {"300 K": [-392, -202, -64, null], "600 K": [-483, -288, -118, null], "900 K": [-538, -342, -161, null]}, "c": {"300 K": [-390, -201, -62, null], "600 K": [-480, -285, null, null], "900 K": [-532, -335, -152, null]}}, "conductivity_over_relaxation_time_1e18_per_ohm_m_s": {"300 K": [0.062, 0.61, 5.7, null], "600 K": [0.059, 0.59, 5.5, null], "900 K": [0.056, 0.56, 5.3, null]}, "conductivity_over_relaxation_time_by_axis_1e18_per_ohm_m_s": {"a": {"300 K": [0.069, 0.68, 6.4, null], "600 K": [0.066, 0.66, 6.2, null], "900 K": [0.063, 0.63, 6.1, null]}, "c": {"300 K": [0.047, 0.47, 4.3, null], "600 K": [0.045, 0.44, 4.1, null], "900 K": [0.042, 0.42, 3.9, null]}}, "fermi_level_above_the_conduction_band_bottom_eV": {"300 K": [-0.05, 0.02, 0.16, null], "600 K": [-0.16, -0.03, 0.15, null], "900 K": [-0.29, -0.11, 0.12, null]}, "conductivity_mass_in_electron_masses": {"300 K": [0.46, 0.46, 0.5, null], "600 K": [0.48, 0.48, 0.51, null], "900 K": [0.5, 0.5, 0.53, null]}, "seebeck_mass_in_electron_masses": {"300 K": [0.45, 0.45, 0.47, null], "600 K": [0.46, 0.46, 0.47, null], "900 K": [0.47, 0.47, 0.47, null]}, "highest_power_factor_over_relaxation_time_1e10_W_per_m_K2_s": {"300 K": 2.8, "600 K": 7.7, "900 K": 14}, "doping_at_that_power_factor_per_cm3": {"300 K": 3e+19, "600 K": 8e+19, "900 K": 1e+20}, "seebeck_coefficient_at_that_power_factor_microvolt_per_K": {"300 K": -133, "600 K": -134, "900 K": -140}, "gap_of_these_bands_eV": 4.62}, "structure": {"cell": {"a": 5.353, "c": 11.553}, "sites": [["Ba", "2b", 0, 0, 0], ["Sn", "2c", "1/3", "2/3", 0.25], ["Te", "2d", "2/3", "1/3", 0.25], ["O", "12i", 0.0185, 0.3924, 0.6536]], "relaxed_in": "r²SCAN", "starting_structure": "a calculated one from the Alexandria database"}, "ground_state": {"method": "r²SCAN", "program": "dft", "energy_above_hull_meV_per_atom": 0, "magnetic_order": "none"}, "notes_on_the_results": {"notes": ["The bands are r²SCAN's, corrected by a fit to HSE06's own levels at 36 k-points. Near the edges the fit misses a point that is left out of it by about 4 meV, on average.", "The bands have a gap of 4.62 eV, against a gap of 3.55 eV in r²SCAN with spin–orbit coupling.", "Within 0.3 eV of their bottom, the conduction bands have minima at Γ (one valley).", "The sums count the calculated bands' states within 1.2 eV of the band edges, with BoltzTraP2's limit on the Fermi function's argument (fd._FD_XMAX) set to 60. For the second set, our script finds the mean squared velocity at each energy in bins of 0.005 meV, on up to eight randomly shifted k-meshes.", "BoltzTraP2 interpolated the bands from 109 k-points that symmetry leaves distinct, and misses further points near the edges by about 3 meV. The crystal's lattice planes lie up to 11.6 Å apart, so each k-point near a band edge was put on a line of 16 across the zone, at right angles to those planes. As a check, the sums were repeated with lines of half as many, and with a Fourier series that is smoother from one line to the next, each time with other random shifts. That changes the given tables of Seebeck coefficients and conductivities by 5% or less, with a coefficient's size taken as at least 86 μV/K and at most 500. Any that it changes by over 5%, or doesn't give, is null, as is an axis's coefficient wherever its conductivity is. So is any mass or power factor that rests on one, or itself changes by over 10%, or whose best doping isn't settled.", "A Seebeck coefficient is also null where the Fermi level would lie over 0.5 eV beyond the gap, which wasn't calculated."]}, "run_times": {"this_property": ["r²SCAN+SOC single point with band energies, 3 runs (18 atoms, 48 k-points): from 16 s (bands at 6 k-points) to 34 s (bands at 47 k-points) on 16 vCPUs (Intel Xeon), summing to 69 s.", "Gaussian-process model of a hybrid's correction to the bands, 3 runs: 1 s each on 4 vCPUs (Intel Xeon), summing to 3 s.", "HSE06+SOC single point with band energies, 3 runs (18 atoms, 18 k-points, light settings): from 84 s (bands at 12 k-points) to 2.8 min (bands at 9 k-points) on 32 vCPUs, summing to 6.3 min.", "r²SCAN+SOC single point with band energies (18 atoms, 48 k-points, bands at 80 k-points): 40 s on 16 vCPUs (Intel Xeon).", "BoltzTraP2, band interpolation and Boltzmann transport, 3 runs (18 atoms, 20 bands): from 24 s (57 irreducible k-points) to 31 s (109 irreducible k-points) on 4 vCPUs (Intel Xeon), summing to 83 s.", "BoltzTraP2, band interpolation and search for valleys (18 atoms, 20 bands, 35 irreducible k-points): 2 s on 4 vCPUs (Intel Xeon).", "Together these used 4.0 vCPU-hours."]}}